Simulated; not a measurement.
{"formula": "MnRuPdAl", "space_group": "F-43m", "property": "altermagnetism and spin splitting", "method": {"name": "r²SCAN", "program": "dft", "known_error": "Its classing of a given order agreed with a second analysis for all 137 antiferromagnets in our tests, so it is as sure as the calculated order and structure."}, "notes": ["In the calculated order, spins are opposed in half of the Mn–Mn pairs at 4.28 Å and in all at 6.05 Å. The real crystal's pattern can be another.", "The remaining notes are on the crystal's structure and ground state.", "r²SCAN can give a metal moments that are too large, or that the real one lacks, and can choose the wrong order."], "caution": "The crystal's structure or ground state is in some doubt; see the notes after the results.", "values": {"is_altermagnet": false, "largest_spin_moment_within_a_sphere_μB": 3.83}, "structure": {"cell": {"a": 6.052}, "sites": [["Mn", "4a", 0, 0, 0], ["Ru", "4c", 0.25, 0.25, 0.25], ["Pd", "4d", 0.75, 0.75, 0.75], ["Al", "4b", 0.5, 0.5, 0.5]], "relaxed_in": "r²SCAN", "starting_structure": "a calculated one from the Alexandria database"}, "ground_state": {"method": "r²SCAN", "program": "dft", "energy_above_hull_meV_per_atom": 76, "magnetic_order": "antiferromagnetic"}, "notes_on_the_results": {"notes": ["It isn't an altermagnet, since a translation takes one spin's atoms to the other's, which makes the two spins' bands the same at every k-point. None of the orders that were searched is one.", "The remaining notes are on the crystal's structure and ground state.", "In its magnetic order, a distortion shifts atoms by up to 0.01 Å, which is averaged out in the structure that is given."]}}